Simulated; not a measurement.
{"material": "amorphous C₅₄Si₄₆ at 2.310 g/cm³", "nominal_atomic_percent": {"C": 54.0, "Si": 46.0}, "how_its_cells_were_made": "Learned potentials (NEPs) cooled 6 melts of about 100 atoms (starting temperature 3300 to 3600 K) at 7.2 to 7.8 K/ps, at the stated density. Of several coolings of each, the amorphous one of lowest energy was annealed by the learned potential PET-MAD. The amorphous ones were 6 from the NEP fitted to PBEsol. VASP, in r²SCAN+rVV10 without spin, then relaxed each glass's atoms at 0 K. Springs hindered gas molecules from forming while it was hot. The density is an input. So fast a quench leaves far more dangling bonds than a real film has, and the composition may really crystallise or unmix.", "cells": 6, "density": {"method": "It's an input.", "g_per_cm3": 2.31}, "pressure": {"method": "The static pressure at that density, in r²SCAN+rVV10 by our DFT code.", "known_error": "It was within 1.5 GPa of VASP's in 19 films. It depends on the quench, and isn't a prediction of a deposited film's stress.", "gpa": -9.9}, "thermal_conductivity": {"method": "Calculated by the harmonic theory of Allen and Feldman, in r²SCAN+rVV10 without spin, by our plane-wave PAW DFT code. That relaxed each cell's atoms again at its volume, to 0.003 eV/Å, and found its force constants by perturbation theory, at 500 eV and the k-point (¼, ¼, ¼). They were interpolated to 4×4×4 wavevectors. The long-ranged forces of the Born charges are left out in every cell, where the filled and empty levels at that k-point, which may be a defect's, lie within 0.5 eV, and the levels there are smeared by 0.05 eV. A mode's diffusivity sums its couplings to the others by the heat flux, and we gave that sum's delta function a Gaussian's standard deviation of 1.6 to 1.7 meV, which is four spacings of the lower half of the modes. The modes have Bose–Einstein statistics, and the structure is frozen at every temperature. Anharmonicity, the long free paths of sound waves, any electrons' heat and a film's interfaces are left out.", "known_error": "It failed its check, and can read far too low. For 17 films of silicon nitride, silicon and carbon at room temperature, it gave a median 0.7 of the measured value, and 0.4 to 1.0 for eight in ten. It told them apart no better than one constant does. Hydrogenated silicon came out at a third of the measured value, and a bulk diamond-like carbon at under a tenth. Three carbon films read 0.8 to 1.5 at room temperature, and 0.4 to 0.9 at 100 K.", "numerical_tests": "In tests on ten networks' cells, more k-points moved the value at 300 K by 1% or less, and the Born charges' forces by up to 3%. Twice the atoms raised silicon's by 11%. VASP's force constants, with our own sum, agreed within about 1% in one cell.", "cautions": ["Some of these results are doubtful; see the notes after them."], "at_300_k_w_per_m_k": 1.05, "its_standard_error_over_the_cells": 0.01, "by_cell_at_300_k_w_per_m_k": {"1": 1.04, "2": 1.03, "3": 1.03, "4": 1.08, "5": 1.07, "6": 1.04}, "thermal_diffusivity_at_300_k_mm2_per_s": 0.577, "by_temperature_w_per_m_k": {"100 K": 0.438, "150 K": 0.684, "200 K": 0.855, "250 K": 0.97, "300 K": 1.05, "400 K": 1.14, "500 K": 1.19, "600 K": 1.22}, "notes_on_the_results": {"cautions": ["In cell 3, halving or doubling the Gaussian changes the value at 300 K by 10%.", "In every cell, halving or doubling the Gaussian changes the value at 100 K by 18 to 22%."]}}, "minimum_thermal_conductivity": {"method": "Cahill and Pohl's formula, for comparison, with the speeds of sound from Voigt's averages of VASP's r²SCAN+rVV10 elastic constants. For those a learned potential proposed how the ions follow a strain.", "known_error": "For 17 films, the value at 300 K was a median 0.75 of the measured one, and 0.55 to 1.5 for eight in ten. It told them apart no better than one constant does.", "longitudinal_and_transverse_speeds_km_per_s": [9.36, 6.03], "at_300_k_w_per_m_k": 1.4, "at_high_temperature_w_per_m_k": 2.1}, "thermodynamics": {"method": "Our harmonic sums over the same r²SCAN+rVV10 modes of our DFT code, at constant volume.", "known_error": "They weren't checked against measurements. They leave out anharmonicity, expansion, the glass transition and the configurational entropy.", "heat_capacity_j_per_g_k": {"100 K": 0.185, "150 K": 0.366, "200 K": 0.533, "250 K": 0.673, "300 K": 0.786, "400 K": 0.945, "500 K": 1.04, "600 K": 1.11}, "vibrational_entropy_at_300_k_j_per_k_and_mole_of_atoms": 11.3, "zero_point_energy_mev_per_atom": 98.4}, "vibrations": {"method": "Our sums over the same harmonic r²SCAN+rVV10 modes and Allen–Feldman diffusivities of our DFT code, with the cells pooled. A participation ratio is 1 where all atoms share a mode's energy equally.", "known_error": "They weren't checked against measurements. In four cells of various glasses, VASP's wavenumbers agreed within about 5 cm⁻¹ (root mean square). So small a cell describes the lowest band poorly, and overstates a localised mode's participation ratio.", "columns": ["per cent of the modes", "their mean diffusivity in mm²/s", "per cent of the conductivity at 300 K", "their mean participation ratio at Γ"], "by_wavenumber_per_cm": {"0 to 100": [0.8, 4.039, 9.1, 0.02], "100 to 200": [6.5, 1.241, 22.0, 0.35], "200 to 300": [14.3, 0.743, 26.7, 0.42], "300 to 400": [16.3, 0.62, 22.8, 0.42], "400 to 500": [12.0, 0.474, 11.2, 0.42], "500 to 600": [11.9, 0.232, 4.6, 0.33], "600 to 700": [11.1, 0.116, 1.7, 0.2], "700 to 800": [11.9, 0.105, 1.3, 0.17], "800 to 900": [8.4, 0.062, 0.4, 0.11], "900 to 1000": [3.5, 0.027, 0.1, 0.04], "1000 to 1100": [1.6, 0.012, 0.0, 0.03], "1100 to 1200": [0.1, 0.0, 0.0, 0.02], "1200 to 1300": [0.2, 0.0, 0.0, 0.02], "1300 to 1400": [0.3, 0.001, 0.0, 0.02], "1400 to 1500": [0.6, 0.001, 0.0, 0.02], "1500 to 1600": [0.1, 0.0, 0.0, 0.02], "1700 to 1800": [0.1, 0.0, 0.0, 0.02], "1800 to 1900": [0.1, 0.0, 0.0, 0.02], "2000 to 2100": [0.1, 0.0, 0.0, 0.02]}}, "notes_on_the_results": {"remarks": ["The cells that count have small voids, as 4% of their volume lies over 2.5 Å from any atom."]}, "run_times": ["r²SCAN+rVV10 relaxation, perturbation theory and Allen–Feldman sums in our DFT code, 6 runs (100 atoms): 446 to 515 s each on 16 vCPUs (AMD EPYC)."]}